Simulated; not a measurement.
{"formula": "SrPtGe2Si", "space_group": "I4mm", "property": "electric field gradients and quadrupole couplings", "method": {"name": "r²SCAN", "program": "dft", "known_error": "These runs use's own PAW data, which differ from the ground state's."}, "notes": ["The gradients are for atoms at rest. Vzz is the tensor's principal value of largest size. A coupling is the size of eQVzz/h, for the isotope's tabulated quadrupole moment Q (Stone, IAEA, INDC(NDS)-0833, 2021).", "Spin–orbit coupling is left out, which can move the gradients at and beside Pt. In our tests it moved some heavy elements' by next to nothing, and Bi's in Bi₂Se₃ by over half.", "We haven't compared a gradient at Pt with measurement, so the known error doesn't cover it."], "caution": "Some of these results are doubtful; see the notes after them.", "structure": {"cell": {"a": 4.457, "c": 9.975}, "sites": [["Sr", "2a", 0, 0, 0], ["Pt", "2a", 0, 0, 0.3632], ["Ge", "4b", 0, 0.5, 0.2435], ["Si", "2a", 0, 0, 0.6008]], "relaxed_in": "r²SCAN", "starting_structure": "a calculated one from the Open Quantum Materials Database"}, "values": {"sites": {"Sr": {"Vzz_1e21_V_per_m2": 2.61, "asymmetry": 0.0, "isotope": "87Sr", "quadrupole_coupling_size_MHz": 19.2, "highest_NQR_line_MHz": 3.2}, "Pt": {"Vzz_1e21_V_per_m2": -11.3, "asymmetry": 0.0, "Vzz_axis": "along c (towards a neighbouring Si)"}, "Ge": {"Vzz_1e21_V_per_m2": 10.2, "asymmetry": 0.56, "isotope": "73Ge", "quadrupole_coupling_size_MHz": 48.3, "highest_NQR_line_MHz": 7.84}, "Si": {"Vzz_1e21_V_per_m2": -3.77, "asymmetry": 0.0}}}, "ground_state": {"method": "r²SCAN", "program": "dft", "energy_above_hull_meV_per_atom": 32, "magnetic_order": "none"}, "notes_on_the_results": {"notes": ["By Löwdin's projections in the DFT code, Pt's d orbitals hold 8.95 electrons, and dxy + dx²−y² − (dxz + dyz)/2 − dz² is −0.03, with z along the axis of Vzz. These counts move charge from anions to cations, so they compare only between sites with like neighbours, and to about 0.03 electron. A positive imbalance makes Vzz more positive, but uneven p orbitals, which aren't counted, often outweigh it.", "The gradient at Pt is what is left of large parts that cancel.", "At Sr, Ge and Si, a coarser mesh of k-points may change the gradient by up to a quarter, or by 0.04 × 10²¹ V/m² where it is small."]}, "run_times": {"this_property": ["r²SCAN single point with electric field gradients (5 atoms, 3,888 k-points): 2.0 min on 4 vCPUs (Intel Xeon).", "r²SCAN single point with electric field gradients on a coarser k-mesh as a check (5 atoms, 2,025 k-points): 24 s on 4 vCPUs (Intel Xeon).", "r²SCAN single point (5 atoms, 864 k-points): 15 s on 4 vCPUs (AMD EPYC).", "Together these used 11 vCPU-minutes."]}}